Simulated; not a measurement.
{"formula": "ZnO", "space_group": "P6_3mc", "property": "point defect", "of": {"defect": "C on Zn's site"}, "method": {"name": "r²SCAN supercell at one k-point, searched from several starting structures in PBEsol, relaxed in VASP, given its energies by single points in our DFT code, corrected for its size, and set against HSE06's band edges, with VASP's changes of energy in a larger supercell of 140 atoms", "program": "VASP 6.6.1 for the supercells' structures, with our DFT code for their energies, our DFT code for the band edges and the permittivity, and pydefect 0.10.1 for the correction", "known_error": "This sort of defect wasn't checked systematically, but donors' levels deeper than 0.1 eV were 0.4 eV from measured ones on average, and anion vacancies' 0.6 eV; formation energies were 0.5 eV off for Schottky and Frenkel pairs, nearly all in halides, and a like calculation of neutral oxygen vacancies was 0.8 eV off; those tests had no larger supercell. All those tests but the oxygen vacancies' had VASP's energies for the supercells, and not our DFT code's. The cells weren't relaxed again in our DFT code, which would usually change the energies only slightly."}, "notes": ["Charges from +2 to 0 were calculated, in a supercell of 72 atoms whose images lie 9.7 Å apart. There, at one mean-value k-point, away from Γ, VASP relaxed eleven defect structures with PBEsol, and then, with r²SCAN, the best at each charge that the defect held. A relaxation stops, often at its first step in the second functional, once it is predicted to gain under 4 meV more in the first or 8 meV in the second, and that gain is counted. One that runs out of steps may have up to 50 meV left. The size correction (after Kumagai and Oba) uses a static permittivity of 8.8 to 9.7 by axis.", "The remaining notes are on the crystal's structure and ground state.", "The gap of an oxide of Zn, Cd, In or tetravalent Sn in r²SCAN is often half the real one."], "caution": "Some of these results are doubtful; see the notes after them.", "values": {"host_band_gap_eV": 2.53, "stable_charges": [2, 1, 0], "further_charges_may_be_stable": true, "transition_levels": [{"charges": "+2/+1", "above_valence_band_eV": 2.4, "below_conduction_band_eV": 0.13, "kind": "shallow donor"}, {"charges": "+1/0", "above_valence_band_eV": 2.49, "below_conduction_band_eV": 0.03, "kind": "shallow donor"}], "formation_energy_with_fermi_level_at_valence_band_top_eV": {"+2": -1.1, "+1": 1.3, "0": 3.79}, "formation_energy_with_fermi_level_in_mid_gap_eV": 1.43, "growth_for_these_energies": {"favours_the_defect": "most", "chemical_potentials_from_elements_at_0_K_eV": {"C": 0.0, "Zn": -0.97}, "in_equilibrium_with": ["elemental C", "solid ZnCO₃ from the Materials Project"]}}, "structure": {"cell": {"a": 3.235, "c": 5.212}, "sites": [["Zn", "2b", "1/3", "2/3", 0], ["O", "2b", "1/3", "2/3", 0.3795]], "relaxed_in": "r²SCAN", "starting_structure": "a measured one from the Crystallography Open Database"}, "ground_state": {"method": "r²SCAN", "program": "our DFT code", "energy_above_hull_meV_per_atom": 0, "magnetic_order": "none"}, "notes_on_the_results": {"notes": ["Aligned by the mean electrostatic potential, HSE06's valence-band top lies 0.92 eV below r²SCAN's, and its conduction-band bottom 0.38 eV above r²SCAN's, whose gap is 1.23 eV with the supercell's settings. Unless it is said below, a deep level stays put while those edges move, so its depth changes by that edge's shift.", "The formation energies and levels are from single points in our DFT code with r²SCAN, at the same k-point, on the structures that VASP relaxed: the perfect cell's and the defect's at a charge of +2. The elements' energies are our DFT code's too, as the chemical potentials are. The structures, the spins, the orbitals that decide which states count, the band masses and the changes in the larger supercell are VASP's. So are r²SCAN's own gap and band edges above.", "With r²SCAN, VASP also relaxed the states that are stable or nearly so in a larger supercell, of 140 atoms whose images lie 12.4 Å apart, and corrected them likewise. That changed their energies by −0.03 eV at +2. The results include those changes, while the structures and any other state's energy are the first cell's. Counting from the valence-band top, the first cell alone gave (+2/+1) shallow, about 0.13 eV from the conduction-band bottom by a hydrogen-like model; (+1/0) shallow, about 0.034 eV from the conduction-band bottom by a hydrogen-like model.", "The level (+2/+1) is shallow: no deeper state of its electron was found by a search that began in PBEsol, and a hydrogen-like model with a calculated band mass of 0.2 free-electron masses binds it by roughly 0.13 eV. The level (+1/0) is shallow: no deeper state of its electron was found by a search that began in PBEsol, and a hydrogen-like model with a calculated band mass of 0.2 free-electron masses binds it by roughly 0.034 eV.", "At a charge of +2, it has 3 O at 1.31 Å, where Zn had 4 O at 1.97 Å (of which 1 O is now 2.59 Å away), and lies 0.6 Å off the site.", "No run was made at a negative charge, since the search stops where PBEsol shows no level of the defect's own for more electrons, so such a state isn't ruled out.", "O₂ is taken as no richer than at 1000 K and 1 bar, and all else is at 0 K. With the Fermi level less than 0.55 eV above the valence-band top its energy is below zero, so it would form until it had pushed the Fermi level back.", "Only the nearest neighbours are listed, so longer bonds may be left out. HSE06 often makes so wide a gap too narrow, by a few tenths of an eV or, in the widest, by over 2 eV, so levels may lie further from one edge or both than is given, and one just inside the true gap may be missed. The edges' error also passes into the formation energies of charged states, and of those with a shallow or localised carrier.", "The functionals r²SCAN and HSE06 agree that this defect can turn positive (a donor level), and that it is stable at a charge of +2, +1 and 0. A level counts here however deep it is, and needn't dope the crystal. Further charges may be stable in each. The defect has no settled list of charges in DD-RSH-CAM. Of the levels that can be compared, (+2/+1) differs most: r²SCAN and HSE06 make it shallow by the same hydrogen-like model, and differ by under 1% of the gap. Levels that aren't settled in DD-RSH-CAM are left out of this comparison, and the functionals may differ more on those. These results aren't independent: each hybrid starts from r²SCAN's structures and spins and tries no other charge, and r²SCAN takes HSE06's band edges. The programs differ too, since r²SCAN's energies are our DFT code's and a hybrid's are VASP's, which can account for part of any disagreement."]}, "run_times": {"this_property": ["Our DFT code, r²SCAN single point, 3 runs: from 4 s (4 atoms, 245 k-points) to 20 s (72 atoms, 1 k-point, charged cell) on 4 vCPUs (Intel Xeon), summing to 41 s.", "Our DFT code, HSE06 single point with band energies (4 atoms, 405 k-points, bands at 1 k-point): 16 s on 16 vCPUs (AMD EPYC).", "Our DFT code, r²SCAN single point with band energies (4 atoms, 486 k-points, bands at 4 k-points): 6 s on 4 vCPUs (Intel Xeon Platinum 8488C).", "Our DFT code, r²SCAN DFPT Γ-point phonons, permittivity and Born charges with their ground state (4 atoms, 600 k-points, further k-points of its own for the field's response): 44 s on 4 vCPUs (Intel Xeon).", "pydefect, finite-size charge corrections, 8 runs: 2 to 4 s each on 4 vCPUs, summing to 18 s.", "Its runs, timed or not, include those on the perfect crystal, and any on an element, but not those behind its hull of competing phases."]}}